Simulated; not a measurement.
{"formula": "La2MgPd2", "space_group": "P4/mbm", "property": "surface energy and work function", "of": {"face": "(1 0 0)", "terminations": ["Mg, with Pd at 1.03 Å beneath it as cut", "Pd, with La at 0.32 Å beneath it as cut"]}, "method": {"name": "r²SCAN on a slab", "program": "dft", "known_error": "In our r²SCAN tests, work functions were 0.2 eV too low on average and up to 0.7 (37 faces of 16 crystals), and five elements' mean surface energies within 21% of measurement; compounds' are untested."}, "notes": ["The surface stress is rough: in our test on one face of a metal, it went from 0.8 to 1.9 N/m with the mesh and the thickness.", "The slab's two sides differ, so its energy and stress are their means, and any pair of numbers is in the order of the terminations.", "The slab is bare and stoichiometric. A learned potential (PET-OMat) chose its cut and starting positions, from which r²SCAN relaxed it, with its middle held. A reconstruction may have been missed, and no other thickness was tried."], "structure": {"cell": {"a": 7.88, "c": 4.035}, "sites": [["La", "4g", 0.172, 0.672, 0], ["Mg", "2b", 0, 0, 0.5], ["Pd", "4h", 0.3692, 0.8692, 0.5]], "relaxed_in": "r²SCAN", "starting_structure": "a calculated one from the Open Quantum Materials Database", "slab": {"atoms": 20, "thickness_A": 15.8, "surface_cell": {"a": 4.03, "b": 7.88, "gamma": 90.0}}}, "values": {"mean_surface_energy_J_per_m2": 0.97, "work_function_eV": [3.34, 3.07], "mean_tensile_surface_stress_averaged_over_directions_N_per_m": 0.5, "outer_atoms_move_out_from_slab_middle_A": [{"Mg": -0.23}, {"Pd": -0.31}]}, "ground_state": {"method": "r²SCAN", "program": "dft", "energy_above_hull_meV_per_atom": 0, "magnetic_order": "none"}, "notes_on_the_results": {"notes": ["The cut breaks 12.6 La–Mg (3.55 Å), 12.6 La–Pd (3.14 Å), 6.3 Mg–Pd (3.09 Å), 3.1 La–La (3.83 Å) and 3.1 Pd–Pd (2.92 Å) bonds per nm², for the two new faces together.", "Another cut of this face gives 0.96 J/m²."]}, "run_times": {"this_property": ["The learned potential PET-OMat, first guess at the structure, which DFT may not use (10 atoms): 7 s on 4 vCPUs (Intel Xeon).", "The learned potential PET-OMat, screening and relaxations of candidate slabs, 3 runs (at most 112 atoms): from 40 s (1 face) to 3.1 min (11 faces) on 16 vCPUs (AMD EPYC), summing to 4.6 min.", "r²SCAN relaxation in a fixed cell, 5 runs (cell with vacuum): from 28 s (20 atoms, 45 k-points, 5 steps) to 89 s (40 atoms, 27 k-points, 5 steps) on 16 vCPUs, summing to 5.2 min.", "r²SCAN single point, 9 runs: from 30 s (10 atoms, 840 k-points) to 72 s (40 atoms, 35 k-points, cell with vacuum) on 16 vCPUs, summing to 7.3 min.", "Together these used 4.6 vCPU-hours.", "These runs were for 5 cuts of its faces together."]}}